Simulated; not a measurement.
{"formula": "Ca10Ge16B6O51", "space_group": "Pba2", "property": "relaxed structure and ground state", "method": {"name": "PBEsol", "program": "dft", "in_general": "The crystal is relaxed with density functional theory in a plane-wave PAW code, using PBEsol, a GGA functional, with spin. DFT starts from a learned potential's guess (PET-MAD or PET-OMat) where that lies near the starting structure, and from the starting structure too where the guess goes far. A few collinear magnetic orders are tried wherever a moment survives, and the relaxation keeps the starting symmetry unless such an order lowers it. All this is at 0 K, for perfectly ordered crystals, without zero-point energy, spin–orbit coupling, a Hubbard U or long-range dispersion forces."}, "structure": {"cell": {"a": 15.095, "b": 26.34, "c": 4.728}, "sites": [["Ca", "4c", 0.0069, 0.0997, -0.0008], ["Ca", "4c", 0.1152, 0.7956, 0.0125], ["Ca", "4c", 0.1384, 0.6467, 1], ["Ca", "4c", 0.1472, 0.2232, 0.0138], ["Ca", "4c", 0.2437, 0.9241, 0.0325], ["Ge", "4c", 0.008, 0.7153, 0.5131], ["Ge", "4c", 0.0414, 0.4224, 0.5206], ["Ge", "4c", 0.0812, 0.3464, 0.0212], ["Ge", "4c", 0.1075, 0.9943, 0.512], ["Ge", "4c", 0.147, 0.5254, 0.5164], ["Ge", "4c", 0.1893, 0.1293, 0.5201], ["Ge", "4c", 0.2154, 0.0493, 0.0193], ["Ge", "4c", 0.2149, 0.323, 0.5264], ["B", "4c", 0.0203, 0.1783, 0.4801], ["B", "4c", 0.1233, 0.8811, 0.4899], ["B", "4c", 0.2, 0.7227, 0.5529], ["O", "2a", 0, 0, 0.6799], ["O", "4c", 0.0012, 0.3818, 0.79], ["O", "4c", 0.0061, 0.2283, 0.3223], ["O", "4c", 0.0177, 0.6674, 0.2552], ["O", "4c", 0.0255, 0.1814, 0.7744], ["O", "4c", 0.0493, 0.8541, 0.3601], ["O", "4c", 0.0565, 0.556, 0.3497], ["O", "4c", 0.0701, 0.2885, 0.787], ["O", "4c", 0.1037, 0.1586, 0.3298], ["O", "4c", 0.1062, 0.4702, 0.689], ["O", "4c", 0.1132, 0.401, 0.2505], ["O", "4c", 0.1101, 0.7183, 0.7001], ["O", "4c", 0.1109, 0.0418, 0.2481], ["O", "4c", 0.1162, 0.9345, 0.3431], ["O", "4c", 0.1284, 0.8819, 0.7842], ["O", "4c", 0.1436, 0.0911, 0.7885], ["O", "4c", 0.1467, 0.3008, 0.2525], ["O", "4c", 0.1774, 0.3648, 0.7903], ["O", "4c", 0.1854, 0.9932, 0.7903], ["O", "4c", 0.187, 0.5662, 0.785], ["O", "4c", 0.2, 0.7224, 0.2605], ["O", "4c", 0.2029, 0.8572, 0.3397], ["O", "4c", 0.2215, 0.5038, 0.2517], ["O", "4c", 0.2382, 0.7697, 0.7008], ["O", "4c", 0.2438, 0.6034, 0.2515], ["O", "4c", 0.2482, 0.1784, 0.6977]], "relaxed_in": "PBEsol", "starting_structure": "a measured one from the Crystallography Open Database", "before_relaxation": {"space_group": "Pba2", "cell": {"a": 15.119, "b": 26.338, "c": 4.714}, "sites": [["Ca", "4c", 0.0071, 0.0986, 0], ["Ca", "4c", 0.1161, 0.7956, 0.0095], ["Ca", "4c", 0.138, 0.6457, 0.9988], ["Ca", "4c", 0.1468, 0.2235, 0.0119], ["Ca", "4c", 0.2459, 0.9247, 0.0261], ["Ge", "4c", 0.0088, 0.7155, 0.5107], ["Ge", "4c", 0.0412, 0.4223, 0.517], ["Ge", "4c", 0.0807, 0.3461, 0.018], ["Ge", "4c", 0.1074, 0.9942, 0.511], ["Ge", "4c", 0.147, 0.5252, 0.5138], ["Ge", "4c", 0.1885, 0.1293, 0.5162], ["Ge", "4c", 0.2154, 0.0493, 0.0168], ["Ge", "4c", 0.2147, 0.3232, 0.5212], ["B", "4c", 0.0198, 0.1785, 0.4807], ["B", "4c", 0.1249, 0.8808, 0.4898], ["B", "4c", 0.2007, 0.7227, 0.5388], ["O", "2a", 0, 0, 0.6728], ["O", "4c", 0.0018, 0.3822, 0.7872], ["O", "4c", 0.0064, 0.2285, 0.3211], ["O", "4c", 0.0176, 0.6677, 0.2529], ["O", "4c", 0.0253, 0.1812, 0.7718], ["O", "4c", 0.0499, 0.854, 0.3587], ["O", "4c", 0.057, 0.5561, 0.3537], ["O", "4c", 0.0675, 0.2891, 0.7823], ["O", "4c", 0.1031, 0.158, 0.3273], ["O", "4c", 0.1071, 0.47, 0.6805], ["O", "4c", 0.1112, 0.4007, 0.2461], ["O", "4c", 0.1114, 0.7183, 0.6914], ["O", "4c", 0.1118, 0.0413, 0.2458], ["O", "4c", 0.1161, 0.9351, 0.3399], ["O", "4c", 0.1291, 0.8822, 0.7827], ["O", "4c", 0.1448, 0.0909, 0.7845], ["O", "4c", 0.1466, 0.3016, 0.2507], ["O", "4c", 0.1763, 0.3639, 0.7859], ["O", "4c", 0.1844, 0.9942, 0.7861], ["O", "4c", 0.1877, 0.5651, 0.7825], ["O", "4c", 0.2009, 0.7224, 0.2555], ["O", "4c", 0.2032, 0.8576, 0.3379], ["O", "4c", 0.2208, 0.5046, 0.2487], ["O", "4c", 0.2399, 0.7699, 0.6934], ["O", "4c", 0.2451, 0.6028, 0.2493], ["O", "4c", 0.2478, 0.1779, 0.6922]]}}, "values": {"volume_Å3_per_atom": 11.33, "density_g_per_cm3": 4.32, "formation_energy_eV_per_atom": -2.313, "band_gap_eV": 3.09, "least_direct_gap_eV": 3.15, "magnetic_order": "none"}, "measured": ["The calculation began from the structure of COD 4326211 (Inorganic Chemistry, 2011, doi:10.1021/ic2008254)."], "notes_on_the_results": {"notes": ["Relaxed Ca₁₀Ge₁₆B₆O₅₁: space group Pba2, 166 atoms in the primitive cell, 11.33 Å³ per atom, 4.32 g/cm³", "Neighbours: Ca1 has 8 O (7 at 2.26 to 2.64 and 1 at 3.03 Å) [1 more O at 3.37 Å]. Ca2 has 8 O at 2.43 to 2.60 Å. Ca3 has 7 O at 2.25 to 2.52 Å [1 more O at 3.16 Å]. Ca4 has 8 O at 2.33 to 2.59 Å. Ca5 has 8 O (7 at 2.27 to 2.47 and 1 at 3.04 Å). Ge1, Ge2, Ge4, Ge5, Ge6 and Ge8 have 4 O at 1.75 to 1.81 Å [GeO₄ tetrahedron, angles 102 to 123°]. Ge3 and Ge7 have 6 O at 1.87 to 1.92 Å [GeO₆ octahedron, angles 83 to 97°]. B1, B2 and B3 have 4 O at 1.38 to 1.57 Å. O1 has 2 Ge at 1.81 Å (128° apart) and 2 Ca at 3.03 Å. O2, O4, O8, O11, O13, O16, O17, O18, O19, O20, O23 and O25 have 2 Ge at 1.75 to 1.92 Å (118 to 125° apart) and 1 Ca at 2.25 to 2.48 Å. O3, O12, O14, O22, O24 and O26 have 1 B at 1.53 to 1.57 Å, 1 Ge at 1.75 to 1.78 Å (B–O–Ge 120 to 127°) and 2 Ca at 2.36 to 2.63 Å. O5, O15 and O21 have 1 B at 1.38 to 1.40 Å and 3 Ca at 2.33 to 2.59 Å. O6 has 2 B at 1.46 and 1.47 Å (132° apart) and 2 Ca at 2.26 and 2.46 Å. O7 has 2 Ge at 1.77 and 1.78 Å (126° apart). O9 has 1 B at 1.54 Å, 1 Ge at 1.75 Å (B–O–Ge 121°) and 2 Ca at 2.36 and 2.64 Å. O10 has 2 Ge at 1.78 Å (124° apart) and 1 Ca at 3.04 Å. The shortest Ca–B distance is 3.04 Å, Ge–Ge 3.14 Å, Ca–Ca 3.32 Å and Ca–Ge 3.32 Å.", "Formation energy: −2.313 eV per atom, from fcc Ca (space group Fm-3m), Ge (space group Fd-3m), α-rhombohedral B (space group R-3m) and O₂ molecules.", "Magnetism: no moments survive from a start with parallel spins.", "Band gap (PBEsol): 3.09 eV, indirect, from the zone-boundary point k = (0, 0, 0.5) to Γ. The least direct gap is 3.15 eV, at Γ. Here k is in the reciprocal axes of the conventional cell."]}, "run_times": {"this_calculation": ["The learned potential PET-MAD, first guess at the structure, which DFT may not use (166 atoms): 63 s on 4 vCPUs (Intel Xeon).", "PBEsol single point, 2 runs (166 atoms): 2.7 min (8 k-points, spin-polarised) and 3.2 min (24 k-points) on 16 vCPUs.", "PBEsol relaxation (166 atoms, 8 k-points, 6 steps): 2.2 min on 16 vCPUs (Intel Xeon).", "PBEsol single point with band energies, 2 runs (166 atoms, 8 k-points): 4.2 min (bands at 23 k-points) and 7.9 min (bands at 27 k-points) on 16 vCPUs.", "Together these used 5.5 vCPU-hours."]}}